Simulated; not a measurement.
{"property": "binding energies and charge levels of a defect pair", "host": "bulk 2H-MoS₂", "formula": "MoS2", "space_group": "P6_3/mmc", "defect": "C on a site of S next to Re on a site of Mo", "symbol": "C_S–Re_Mo", "method": "The defects' values and the gaps are calculated by DFT, and not measured. The main ones are the hybrid HSE06's, with r²SCAN's beside them where those were obtained. The program is the DFT code, a plane-wave PAW code, at 420 eV, with one mean-value k-point in each supercell. In every functional the cell is held at the measured lattice, and the host's sites and the distances between them are r²SCAN's. At each charge r²SCAN relaxed many starts in the small cell (sites, bonds made or broken, spins and random moves), and the best of those in the main cell. HSE06 then relaxed the best few at the charges that might be stable, with further starts where a carrier might settle on one atom. Charged cells have Kumagai and Oba's correction (Phys. Rev. B 89, 195205), by our own code, with the static permittivity. Band edges are the perfect crystal's in the same functional, a hybrid's from a coarse mesh plus r²SCAN's change to a fine one, and they aren't shifted to the measured gap. As a check of the size, r²SCAN's lowest structures were relaxed again in the large cell. There is no spin–orbit coupling, dispersion term or vibrational energy. Each run's spin is collinear and fixed. Open shells with no net spin were tried only on dangling bonds in a covalent crystal, or where some moments had turned over by themselves. Holes on separate anions were mostly tried only with parallel spins, so their net spin is undecided.", "known_error": "Against 60 measured levels of pairs, most of them in Si and none a deep one in an oxide, this method's HSE06 missed by 0.09 eV on average and by at most 0.42, so close levels or spins may be in the wrong order, and 14 of the 60 came out metastable or at or beyond a band's edge. Against 18 measured binding energies HSE06 missed by 0.21 eV on average and by at most 0.74, nearly always binding too strongly. Other functionals' values weren't checked against measurements. Levels in wide-gap oxides and nitrides are probably less sure, since they move with the share of exact exchange. The large cell moved about 95% of r²SCAN's levels and bindings by 0.09 eV or less, though it tends to move a layered host's further. Searching 61 defects again, with three times the random moves, found a lower state in HSE06 for 5 of them, by 0.2 to 0.5 eV, and at 7 of 183 stable charges.", "definitions": "The two parts are nearest neighbours of their kinds of site, and an interstitial lies beside its partner or on an atom beside it. A binding energy is the separate parts' energy less the pair's, so it's positive where they attract. At a fixed charge the parts share it in the cheapest way that their counted states allow, which may leave a hole (h⁺) or an electron (e⁻) to the crystal. At a given Fermi level each has its own stable charge, and electrons come and go at that level. A neutral defect is the lowest of its neutral state and its charged ones with their carriers given to the crystal, at the band's edge or self-trapped. Each charge has the lowest sites, shape and spin that were found for it, so a level may join states on unlike sites. Levels are thermodynamic. Stable charges, structures and unlabelled values are HSE06's. A level at or just beyond an edge is of a localised state, and may lie inside the real gap, above all where HSE06's is too narrow. Another functional's values are for the same charges, from its own valence band, and may lie outside its own gap. They're left out where no such state was obtained in it, or its lowest isn't counted. A state isn't counted if a carrier has over 30% of its weight spread on the far half of the atoms, so shallow, hydrogen-like levels are missing, and such a donor or acceptor shows as charged across the gap. Nor is one in which the host breaks down at an extreme charge, by joining its anions with more holes than the parts bring or by further atoms leaving their sites, though most that have a milder charge's shape do count, as do most pairs with v_O at +2. Such states weren't searched in full. A state's energy is its cell's less the perfect cell's, with its electrons exchanged at the valence band's top and no reservoir for its atoms. Its nearest atoms are in Å from its middle. An atom's moment is the spin in its share of the cell, which can be a neighbour's dangling bond's. A small v is a vacancy.", "notes_with_values_in_HSE06_unless_they_name_another_method": ["Some of these results are doubtful; see the notes after them."], "band_gap_eV": {"HSE06": 1.44, "r2SCAN": 1.0}, "binding_energies": {"at_fixed_charge": [{"reaction": "C_S(0) + Re_Mo(+1) → C_S–Re_Mo(+1)", "binding_eV": {"HSE06": 0.19, "r2SCAN": 0.23, "r2SCAN_in_the_large_cell": 0.23}}, {"reaction": "C_S(-1) + Re_Mo(+1) → C_S–Re_Mo(0)", "binding_eV": {"HSE06": 0.71, "r2SCAN": 0.69, "r2SCAN_in_the_large_cell": 0.65}}, {"reaction": "C_S(-1) + Re_Mo(0) → C_S–Re_Mo(-1)", "binding_eV": {"HSE06": 0.8, "r2SCAN": 0.89, "r2SCAN_in_the_large_cell": 0.88}}], "by_fermi_level_in_HSE06": [{"fermi_level": "the valence band's top", "reaction": "C_S(0) + Re_Mo(+1) → C_S–Re_Mo(+1)", "binding_eV": {"HSE06": 0.19}}, {"fermi_level": "mid-gap", "reaction": "C_S(-1) + Re_Mo(+1) → C_S–Re_Mo(0)", "binding_eV": {"HSE06": 0.71}}, {"fermi_level": "the conduction band's bottom", "reaction": "C_S(-2) + Re_Mo(0) → C_S–Re_Mo(-1) + e⁻", "binding_eV": {"HSE06": 0.78}}], "between_neutral_defects_in_HSE06": {"binding_eV": {"HSE06": 1.08}, "with_their_carriers_in_the_crystal": []}, "further_apart_in_r2SCAN": {"charge": -1, "about": "Some pairings beyond nearest neighbours, on the nearest pair's kinds of site, each relaxed once at its spin, with no search. A negative energy means that it's bound more strongly.", "pairings": [{"sites_apart_Å": 3.98, "energy_above_the_nearest_pair_eV": {"r2SCAN": 0.36}}, {"sites_apart_Å": 4.61, "energy_above_the_nearest_pair_eV": {"r2SCAN": 0.78}}, {"sites_apart_Å": 5.08, "energy_above_the_nearest_pair_eV": {"r2SCAN": 0.36}}, {"sites_apart_Å": 5.08, "energy_above_the_nearest_pair_eV": {"r2SCAN": 0.38}}]}}, "stable_charges_in_HSE06": [1, 0, -1], "charge_transition_levels": [{"transition": "(+1/0)", "above_valence_band_eV": {"HSE06": 0.11, "r2SCAN": -0.07, "r2SCAN_in_the_large_cell": -0.06}, "below_conduction_band_in_HSE06_eV": 1.32}, {"transition": "(0/-1)", "above_valence_band_eV": {"HSE06": 0.91, "r2SCAN": 0.61, "r2SCAN_in_the_large_cell": 0.59}, "below_conduction_band_in_HSE06_eV": 0.53}], "parts_alone": {"C_S": {"stable_charges_in_HSE06": [0, -1, -2], "charge_transition_levels": [{"transition": "(0/-1)", "above_valence_band_eV": {"HSE06": 0.63, "r2SCAN": 0.38, "r2SCAN_in_the_large_cell": 0.37}, "below_conduction_band_in_HSE06_eV": 0.8}, {"transition": "(-1/-2)", "above_valence_band_eV": {"HSE06": 1.41, "r2SCAN": 1.06, "r2SCAN_in_the_large_cell": 1.03}, "below_conduction_band_in_HSE06_eV": 0.03}]}, "Re_Mo": {"stable_charges_in_HSE06": [1, 0], "charge_transition_levels": [{"transition": "(+1/0)", "above_valence_band_eV": {"HSE06": 1.01, "r2SCAN": 0.81, "r2SCAN_in_the_large_cell": 0.82}, "below_conduction_band_in_HSE06_eV": 0.43}], "levels_at_or_just_beyond_an_edge_in_HSE06": [{"transition": "(0/-1)", "above_valence_band_eV": {"HSE06": 1.45, "r2SCAN": 1.12, "r2SCAN_in_the_large_cell": 1.13}, "below_conduction_band_in_HSE06_eV": -0.01}]}}, "states": [{"method": "HSE06", "charge": 1, "stable_for_fermi_levels_eV": [0.0, 0.11], "net_spin_μB": 0, "structure": "One C lies 0.72 Å from a 3-fold site of S, with 1 Re at 2.00 Å, 2 Mo at 2.01 Å and 1 S at 2.47 Å. One Re lies on a 6-fold site of Mo, with 1 C at 2.00 Å and 5 S at 2.37 to 2.39 Å. Those two atoms are 2.00 Å apart.", "energy_eV": {"HSE06": -5254.986}, "of_which_Kumagai_Oba_correction_eV": 0.092, "nearest_atoms": ["C 0.00 0.90 -0.44", "Re 0.00 -0.90 0.44", "Mo 1.57 1.79 0.43", "Mo -1.57 1.80 0.43", "S -1.59 -1.84 1.93", "S 1.59 -1.84 1.93", "S -1.55 -1.79 -1.13", "S 1.55 -1.79 -1.13", "S 0.00 0.88 2.03", "Mo -3.17 -0.92 0.39", "Mo 3.17 -0.92 0.39", "Mo -1.58 -3.65 0.39", "Mo 1.58 -3.66 0.39", "S -1.56 3.62 -1.14", "S 1.56 3.62 -1.14", "S -3.15 0.90 -1.14", "S 3.15 0.90 -1.14"]}, {"method": "HSE06", "charge": 0, "stable_for_fermi_levels_eV": [0.11, 0.91], "net_spin_μB": 1, "structure": "One C lies 0.57 Å from a 3-fold site of S, with 1 Re at 2.02 Å, 2 Mo at 2.05 Å and 1 S at 2.63 Å. One Re lies on a 6-fold site of Mo, with 1 C at 2.02 Å, 5 S at 2.38 Å and 2 Mo at 3.05 Å. Those two atoms are 2.02 Å apart. Its largest moments, in μB, are 0.55 on C.", "energy_eV": {"HSE06": -5254.872}, "of_which_Kumagai_Oba_correction_eV": 0, "nearest_atoms": ["C 0.00 0.87 -0.51", "Re 0.00 -0.87 0.51", "Mo 1.54 1.76 0.51", "Mo -1.54 1.76 0.51", "S -1.54 -1.79 -1.05", "S 1.54 -1.80 -1.05", "S -1.58 -1.84 2.00", "S 1.58 -1.84 2.00", "S 0.00 0.87 2.13", "Mo 3.17 -0.93 0.47", "Mo -3.17 -0.93 0.47", "S 1.56 3.58 -1.06", "S -1.56 3.58 -1.06", "S 3.13 0.89 -1.07", "S -3.13 0.89 -1.07", "Mo 1.58 -3.67 0.46", "Mo -1.58 -3.67 0.46"]}, {"method": "HSE06", "charge": -1, "stable_for_fermi_levels_eV": [0.91, 1.44], "net_spin_μB": 0, "structure": "One C lies 0.53 Å from a 3-fold site of S, with 1 Re at 1.94 Å and 2 Mo at 2.05 Å. One Re lies on a 6-fold site of Mo, with 1 C at 1.94 Å, 5 S at 2.39 to 2.41 Å and 2 Mo at 2.95 Å. Those two atoms are 1.94 Å apart.", "energy_eV": {"HSE06": -5253.961}, "of_which_Kumagai_Oba_correction_eV": 0.179, "nearest_atoms": ["C 0.00 0.83 -0.50", "Re 0.00 -0.83 0.50", "Mo -1.52 1.70 0.56", "Mo 1.52 1.70 0.57", "S -1.53 -1.88 -1.00", "S 0.00 0.83 2.21", "S 1.53 -1.88 -1.00", "S -1.53 -1.89 2.02", "S 1.54 -1.89 2.02", "S 1.57 3.52 -1.01", "S -1.56 3.52 -1.01", "Mo -3.16 -0.99 0.51", "Mo 3.16 -0.99 0.51", "S -3.13 0.84 -1.02", "S 3.13 0.84 -1.02", "Mo -1.57 -3.77 0.51", "Mo 1.57 -3.77 0.51"]}], "search": {"charges_tried": [-3, -2, -1, 0, 1, 2, 3], "r2SCAN_relaxations_in_the_small_cell": 269, "r2SCAN_relaxations_in_the_main_cell": 9, "HSE06_relaxations": 5}, "host_crystal": {"lattice": "measured (Physical Review B 65, 0921051, 2002), with the atoms relaxed in r²SCAN", "primitive_cell_Å": ["3.1690 0.0000 0.0000", "-1.5845 2.7444 0.0000", "0.0000 0.0000 12.3240"], "atoms_Å": ["Mo 0.0000 1.8296 3.0810", "Mo 1.5845 0.9148 9.2430", "S 0.0000 1.8296 7.6898", "S 1.5845 0.9148 4.6342", "S 1.5845 0.9148 1.5278", "S 0.0000 1.8296 10.7962"], "static_permittivity_in_r2SCAN_xx_yy_zz": [14.9, 14.9, 6.0], "supercells": {"small": {"atoms": 72, "nearest_image_Å": 11}, "main": {"atoms": 120, "nearest_image_Å": 12.7, "matrix": [[4, 0, 0], [0, -1, -1], [3, 5, 0]], "k_point": [0.23, 0.27, 0.25]}, "large": {"atoms": 240, "nearest_image_Å": 17.6}}}, "notes_on_the_results": {"notes_with_values_in_HSE06_unless_they_name_another_method": ["HSE06's donor level of Re_Mo is probably too deep, since a review's effective-mass estimate (Krasheninnikov and others, Beilstein J. Nanotechnol. 17, 454) is 0.1 to 0.2 eV for the ionisation of such dopants in bulk crystals like MoS₂."]}, "run_times": ["search of many r²SCAN relaxations, four at a time, in the small cell, 11 runs (72 atoms): 795 to 1,900 s each on 16 vCPUs (AMD EPYC).", "r²SCAN relaxation, in the main cell, 16 runs: 52 to 150 s each on 8 vCPUs (AMD EPYC, Intel Xeon).", "HSE06 band edges, in the primitive cell (6 atoms): 14 s on 32 vCPUs (AMD EPYC).", "r²SCAN band edges, in the primitive cell, 2 runs (6 atoms): 10 s each on 32 vCPUs (AMD EPYC).", "HSE06 relaxation, in the main cell, 6 runs: 6 to 12 s each on one H100.", "r²SCAN relaxation, in the large cell: 50 s on 32 vCPUs (AMD EPYC).", "r²SCAN relaxation, in the large cell, 3 runs: 6 to 8 s each on one H100."]}